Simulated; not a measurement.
{"formula": "YPtSn", "space_group": "P-62m", "property": "electron–phonon coupling and superconductivity", "method": {"name": "Harmonic phonons and their coupling to the electrons by linear response in r²SCAN, without spin–orbit coupling, and then the isotropic Eliashberg equations, with an assumed μ* of 0.13, the conventional value (arXiv:cond-mat/9604124), which we take at the phonons' root mean square energy", "program": "dft", "known_error": "In our tests on 39 superconductors it gave 0.3 to 5.5 times the measured transition temperature, and typically 1.3 times, on 20 its λ was typically 1.5 times the value inferred from experiment, and a few metals that hardly superconduct, or don't, got transitions of up to 12 K."}, "notes": ["The mesh of phonons stands for a supercell 12 Å wide. The electrons' smearing of 0.4 eV, with which the phonons were calculated, can hide a weak charge-density wave. For the sums over the Fermi surface, the phonons and their coupling were interpolated onto a much denser mesh.", "Spin–orbit coupling is left out, which may matter with Pt.", "A transition temperature of zero means that none was found down to 0.1 K."], "values": {"electron_phonon_coupling_lambda": 0.2, "lambda_by_the_element_that_moves": {"Y": 0.05, "Pt": 0.1, "Sn": 0.05}, "three_lowest_branches_share_of_lambda_percent": 36, "most_strongly_coupled_share_of_the_zone_that_gives_half_of_lambda_percent": 33, "superconducting_temperature_K": 0.0, "superconducting_temperature_at_other_mu_star_K": {"0.10": 0, "0.16": 0}, "superconducting_temperature_anisotropic_K": 0.0, "sommerfeld_coefficient_with_phonon_enhancement_mJ_per_K2_per_mol_of_formula_units": 2.5, "states_of_both_spins_at_fermi_level_per_eV_per_atom": 0.3, "plasma_energy_eV": 2.9, "root_mean_square_fermi_speed_1e6_m_per_s": 0.49, "coupling_weighted_logarithmic_mean_phonon_energy_meV": 11, "coupling_weighted_root_mean_square_phonon_energy_meV": 13, "lambda_times_mean_square_phonon_energy_meV2": 34, "phonon_energy_below_which_half_of_lambda_lies_meV": 10, "highest_phonon_energy_meV": 24}, "structure": {"cell": {"a": 7.483, "c": 4.017}, "sites": [["Y", "3f", 0.4052, 0, 0], ["Pt", "1a", 0, 0, 0], ["Pt", "2d", "1/3", "2/3", 0.5], ["Sn", "3g", 0.7413, 0, 0.5]], "relaxed_in": "r²SCAN", "starting_structure": "a calculated one from the Open Quantum Materials Database"}, "ground_state": {"method": "r²SCAN", "program": "dft", "energy_above_hull_meV_per_atom": 0, "magnetic_order": "none"}, "notes_on_the_results": {"notes": ["With an eighth of the points on the mesh for the Fermi surface, λ comes out 2% higher. The full mesh's density of states is within 3% of the converged one. The phonons' own mesh wasn't refined. At q = (0, 0, 0.5) and q = (0.5, 0, 0.5) in the reciprocal axes of the cell that is given, where a distortion would double the primitive cell, the phonons are merely interpolated, so an instability there could be missed."]}, "run_times": {"this_property": ["r²SCAN single point, 2 runs (9 atoms): 8 s (54 k-points) and 21 s (588 k-points) on 4 vCPUs (AMD EPYC).", "r²SCAN relaxation (9 atoms, 225 k-points, 2 steps): 16 s on 4 vCPUs (AMD EPYC).", "r²SCAN DFPT electron–phonon coupling with its ground state, Boltzmann resistivity and Eliashberg equations (9 atoms, 324 k-points, 12-point q-mesh, 6,144-point fine k- and q-mesh): 14 min on 60 vCPUs (Intel Xeon).", "Together these used 14 vCPU-hours."]}}